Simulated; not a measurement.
{"formula": "ScTaO4", "space_group": "P2/c", "property": "Seebeck coefficient against doping and temperature", "of": {"carriers": "holes"}, "method": {"name": "Boltzmann equation at a constant relaxation time, on HSE06's bands with spin–orbit coupling, as our own script fitted them to its levels and r²SCAN's", "program": "The DFT code and BoltzTraP2 26.3.1", "known_error": "In our only tests with gaps over 1 eV in r²SCAN, on three oxides and TiCoSb, whose gaps reach 2.2 eV, it fell short of all 14 measured coefficients, typically by a third."}, "notes": ["BoltzTraP2 interpolated the bands from 372 k-points that symmetry leaves distinct, and misses further points near the edges by about 2 meV.", "Each mass is that of one parabolic band with as many holes and the same conductivity or Seebeck coefficient.", "The values without an axis are for grains of all orientations side by side. In so low a symmetry the axes are the conductivity's principal ones, which are found anew at each doping and temperature.", "While one sign of carrier conducts, the coefficient depends on how the relaxation time changes with energy, and not on its length. The second set of values has scattering in proportion to the density of states, which in doped crystals missed measurements by more, nearly always falling short, and sometimes had the wrong sign.", "Doping only moves the Fermi level in the static crystal's bands, which is crude at 10²¹ per cm³. Phonon drag and polarons are left out, and whether the crystal can be so doped or so heated isn't calculated.", "The remaining notes are on the crystal's structure and ground state.", "In a wide-gap oxide of Ti, V, Nb, Ta, Mo or W, the gap in r²SCAN is typically 0 to 15% below the measured edge of absorption, by our tests."], "caution": "Some of these results are doubtful; see the notes after them.", "structure": {"cell": {"a": 4.807, "b": 5.69, "c": 5.11, "beta": 91.42}, "sites": [["Sc", "2e", 0, 0.1771, 0.25], ["Ta", "2f", 0.5, 0.6778, 0.25], ["O", "4g", 0.2358, 0.1159, 0.5944], ["O", "4g", 0.2824, 0.3932, 0.0646]], "relaxed_in": "r²SCAN", "starting_structure": "a calculated one from the Materials Project"}, "values": {"net_doping_per_cm3": [1e+18, 1e+19, 1e+20, 1e+21], "seebeck_coefficient_microvolt_per_K": {"300 K": [730, 532, 337, 166], "600 K": [837, 639, 441, 250], "900 K": [882, 684, 486, 289]}, "seebeck_coefficient_with_scattering_by_density_of_states_microvolt_per_K": {"300 K": [637, 439, 245, 85], "600 K": [759, 560, 364, 182], "900 K": [830, 632, 434, 244]}, "seebeck_coefficient_by_axis_microvolt_per_K": {"best conducting": {"300 K": [729, 531, 336, 162], "600 K": [827, 629, 431, 239], "900 K": [870, 672, 474, 277]}, "second": {"300 K": [699, 501, 306, 133], "600 K": [822, 625, 433, 282], "900 K": [910, 711, 513, 314]}, "third": {"300 K": [800, 602, 406, 218], "600 K": [868, 669, 465, 230], "900 K": [866, 667, 469, 275]}}, "conductivity_over_relaxation_time_1e18_per_ohm_m_s": {"300 K": [0.0085, 0.085, 0.84, 7.6], "600 K": [0.0066, 0.066, 0.65, 6.2], "900 K": [0.0055, 0.055, 0.55, 5.4]}, "conductivity_over_relaxation_time_by_axis_1e18_per_ohm_m_s": {"best conducting": {"300 K": [0.011, 0.11, 1.1, 10], "600 K": [0.0083, 0.083, 0.83, 7.8], "900 K": [0.0067, 0.067, 0.66, 6.4]}, "second": {"300 K": [0.0098, 0.098, 0.95, 7.5], "600 K": [0.0059, 0.059, 0.59, 5.8], "900 K": [0.0056, 0.056, 0.56, 5.6]}, "third": {"300 K": [0.0044, 0.044, 0.46, 5.3], "600 K": [0.0055, 0.055, 0.55, 5.1], "900 K": [0.0044, 0.044, 0.44, 4.1]}}, "fermi_level_below_the_valence_band_top_eV": {"300 K": [-0.15, -0.09, -0.03, 0.05], "600 K": [-0.37, -0.25, -0.13, -0.01], "900 K": [-0.62, -0.44, -0.26, -0.07]}, "conductivity_mass_in_electron_masses": {"300 K": [3.3, 3.3, 3.4, 3.7], "600 K": [4.3, 4.3, 4.3, 4.5], "900 K": [5.1, 5.1, 5.1, 5.2]}, "seebeck_mass_in_electron_masses": {"300 K": [6.2, 6.3, 6.4, 7.1], "600 K": [7.2, 7.2, 7.2, 7.3], "900 K": [6.8, 6.8, 6.8, 6.7]}, "highest_power_factor_over_relaxation_time_1e10_W_per_m_K2_s": {"300 K": 21, "600 K": 39, "900 K": 45}, "doping_at_that_power_factor_per_cm3": {"300 K": 1e+21, "600 K": 1e+21, "900 K": 1e+21}, "seebeck_coefficient_at_that_power_factor_microvolt_per_K": {"300 K": 166, "600 K": 250, "900 K": 289}, "gap_of_these_bands_eV": 5.82}, "ground_state": {"method": "r²SCAN", "program": "dft", "energy_above_hull_meV_per_atom": 0, "magnetic_order": "none"}, "notes_on_the_results": {"notes": ["The bands are r²SCAN's, corrected by a fit to HSE06's own levels at 45 k-points. Near the edges the fit misses a point that is left out of it by about 5 meV, on average.", "The bands have a gap of 5.82 eV, against a gap of 4.65 eV in r²SCAN with spin–orbit coupling.", "Within 0.3 eV of their top, the valence bands have maxima at Γ (one valley), at a point near k = (0.18, 0, −0.38) (2 valleys, 0.04 eV lower), at Γ (one valley, 0.06 eV lower) and at a point near k = (0, 0, 0.21) (2 valleys, 0.18 eV lower). Here k is in the reciprocal axes of the conventional cell. Valleys with a barrier of under 15 meV between them count as one.", "The highest power factor is sought among the dopings of 10¹⁷ to 10²¹ per cm³ that give the coefficient the carriers' own sign, and leave the Fermi level within 0.5 eV of the gap. At 300, 600 and 900 K it is still rising at one of those limits.", "The remaining notes are on the crystal's structure and ground state.", "Learned potentials relaxed some other structures of this formula and put them higher, and DFT didn't calculate them, so one may still be lower."]}, "run_times": {"this_property": ["r²SCAN+SOC single point with band energies, 7 runs (12 atoms, 72 k-points): from 12 s (bands at 14 k-points) to 59 s (bands at 98 k-points) on 16 vCPUs (AMD EPYC), summing to 3.8 min.", "Gaussian-process model of a hybrid's correction to the bands, 3 runs: 3 s each on 4 vCPUs (Intel Xeon), summing to 9 s.", "HSE06+SOC single point with band energies, 2 runs (12 atoms, 36 k-points, light settings): 3.7 min (bands at 13 k-points) and 8.6 min (bands at 18 k-points) on 16 vCPUs (AMD EPYC).", "BoltzTraP2, band interpolation and Boltzmann transport (12 atoms, 15 bands, 372 irreducible k-points): 9 s on 4 vCPUs (Intel Xeon).", "BoltzTraP2, band interpolation and search for valleys (12 atoms, 15 bands, 372 irreducible k-points): 5 s on 4 vCPUs (Intel Xeon).", "Together these used 4.3 vCPU-hours."]}}